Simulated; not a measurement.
{"material": "amorphous Tm₀.₈Y₀.₂O₁.₅ on GaN", "family": "amorphous insulators on GaN and silicon carbide", "design": {"channel": "GaN", "host": "Tm", "guest": "Y", "share": 0.2, "nitrogen": 0}, "what": "one cell of amorphous Tm₀.₈Y₀.₂O₁.₅", "formula": "Tm32Y8O60", "method": "Quenched from the melt with the learned potential PET-MAD, which also gave the vibrations, and relaxed with its cell in r²SCAN (our DFT code). The gap with vibrations is from one snapshot, so its difference from the gap at rest is noisy. A gap is at Γ. It passes over one filled level for every 20 anions, and up to as many empty ones that are spread over fewer than ten atoms. The optical permittivity is from r²SCAN in VASP.", "check_against_measurements": {"summary": "Barriers for holes were compared with 18 photoemission values from three groups, mostly of simple oxides on GaN. A change of insulator within one group's values was 0.63 eV off, against 1.03 eV for predicting no change, but among the metal oxides alone it was hardly better than predicting no change. Barriers for electrons failed the same check (1.6 eV off, no better than no change), and oxynitrides, the interface's own dipole and the other properties are unchecked.", "properties": {"barrier for holes": {"bar": "missed, with an error in a change of 0.63 eV, where 0.5 was allowed and predicting no change gives 1.03", "least_change_taken_as_resolved": "0.65 eV"}}, "failed": {"barrier for electrons": "an error in a change of 1.63 eV, against a bar of 0.50 and 1.60 for predicting no change"}}, "known_limit": "Against 12 measured cases on GaN and SiC, ten of this method's conduction edges were within about 0.8 eV, as often high as low. MgO's was about 3 eV too low, and that of an oxide of Al and Ti 1.5 eV too high. So a change in the barrier for electrons between insulators was no better than predicting none. Where our DFT code holds a lanthanide's 4f shell in the core, it uses pslibrary's PAW files with an added f projector. That projector was set by agreement with VASP, so a repeat in VASP isn't wholly independent.", "caveats": ["The learned potential treated Tm as Lu. DFT has Tm with its 4f shell in the core, so the edges leave out any 4f levels.", "By our own rule, a cell is partly crystallised if its cations' strongest Bragg peak is over half a perfect crystal's. Glassy ones have 0.15 to 0.4 of it, and some lie between.", "The hybrid's gaps of these glasses can miss those of real films by about 2 eV either way. Silica's is 9.9 eV against a measured 8.9 (Afanas'ev and Stesmans, 2000), and MgO's barriers on GaN are 2.3 eV for holes and 0.1 for electrons, against a measured 1.2 and 2.8 (Supardan and colleagues, 2019)."], "quench_ps": 14.4, "partly_crystallised": false, "density_g_cm3": 8.11, "optical_permittivity_zz": 3.749, "gap_ev": {"r2scan": 4.116, "hse06": 5.117, "dielectric_dependent_pbe0": 6.007, "dielectric_dependent_pbe0_with_vibrations": 5.727}, "cations": {"Tm": {"anions_around": 6.188, "median_bond_angstrom": 2.229}, "Y": {"anions_around": 6.375, "median_bond_angstrom": 2.305}}, "largest_force_left_ev_angstrom": 0.031, "structure_from_learned_potential": {"lattice_angstrom": [[11.32, 0.0, 0.0], [0.0, 11.32, 0.0], [0.0, 0.0, 11.32]], "sites_fractional": [["O", 0.9722, 0.2702, 0.002], ["Tm", 0.9423, 0.0937, 0.7117], ["Tm", 0.1226, 0.1478, 0.9682], ["O", 0.8958, 0.995, 0.1804], ["Tm", 0.2097, 0.0809, 0.4933], ["O", 0.3861, 0.5769, 0.0222], ["Y", 0.7216, 0.6847, 0.513], ["Tm", 0.0524, 0.8753, 0.167], ["O", 0.0926, 0.9515, 0.3725], ["Y", 0.993, 0.6106, 0.3335], ["Tm", 0.7296, 0.9642, 0.545], ["O", 0.1456, 0.5348, 0.9911], ["O", 0.4786, 0.3384, 0.7921], ["O", 0.0872, 0.7904, 0.9981], ["O", 0.9165, 0.5062, 0.8835], ["Tm", 0.9786, 0.6305, 0.032], ["O", 0.2293, 0.2859, 0.8478], ["O", 0.1626, 0.0346, 0.1248], ["Tm", 0.9983, 0.8728, 0.5245], ["O", 0.7959, 0.0966, 0.852], ["O", 0.1341, 0.7712, 0.7564], ["Tm", 0.4596, 0.7027, 0.6648], ["O", 0.0457, 0.0167, 0.8559], ["O", 0.3717, 0.7968, 0.0002], ["O", 0.6362, 0.9236, 0.3896], ["O", 0.4226, 0.1224, 0.1299], ["O", 0.6151, 0.0992, 0.6259], ["O", 0.3217, 0.7435, 0.5396], ["O", 0.3644, 0.6083, 0.2731], ["Tm", 0.7297, 0.5681, 0.1937], ["Tm", 0.2574, 0.6823, 0.9099], ["Tm", 0.2801, 0.4621, 0.138], ["O", 0.357, 0.0426, 0.63], ["O", 0.1885, 0.2882, 0.1009], ["O", 0.5321, 0.0962, 0.864], ["O", 0.9667, 0.4201, 0.4652], ["Tm", 0.5115, 0.4813, 0.9237], ["O", 0.1138, 0.2041, 0.3458], ["Tm", 0.271, 0.1826, 0.2344], ["Y", 0.333, 0.9616, 0.0631], ["O", 0.8886, 0.0702, 0.5097], ["O", 0.8943, 0.7198, 0.1882], ["O", 0.2472, 0.2531, 0.55], ["Tm", 0.7559, 0.6062, 0.8408], ["Tm", 0.9549, 0.0967, 0.3383], ["O", 0.3861, 0.8651, 0.2363], ["Y", 0.4725, 0.1795, 0.5065], ["Tm", 0.5031, 0.9705, 0.7266], ["Tm", 0.978, 0.8416, 0.8363], ["O", 0.623, 0.4352, 0.2852], ["Tm", 0.1855, 0.6361, 0.623], ["Tm", 0.2293, 0.9513, 0.7539], ["O", 0.12, 0.4655, 0.2691], ["Tm", 0.5172, 0.0086, 0.278], ["O", 0.6915, 0.2448, 0.0551], ["O", 0.5812, 0.178, 0.3474], ["Tm", 0.0139, 0.3355, 0.1796], ["Y", 0.7573, 0.8564, 0.248], ["O", 0.7131, 0.3863, 0.8152], ["O", 0.6779, 0.5244, 0.0111], ["O", 0.574, 0.5945, 0.7824], ["O", 0.2738, 0.4987, 0.508], ["Tm", 0.7812, 0.3711, 0.3931], ["Tm", 0.455, 0.7101, 0.1427], ["O", 0.8738, 0.2534, 0.2774], ["O", 0.8003, 0.5673, 0.3752], ["Tm", 0.438, 0.4877, 0.4062], ["O", 0.8388, 0.8242, 0.4363], ["Tm", 0.1484, 0.3749, 0.4392], ["Tm", 0.7699, 0.079, 0.0446], ["Y", 0.2673, 0.763, 0.359], ["Tm", 0.0777, 0.3998, 0.8638], ["Tm", 0.3967, 0.2158, 0.9223], ["Tm", 0.6605, 0.2024, 0.7828], ["O", 0.5548, 0.589, 0.5273], ["O", 0.1021, 0.0051, 0.6245], ["O", 0.8953, 0.4772, 0.1355], ["O", 0.629, 0.719, 0.2045], ["Tm", 0.8089, 0.3738, 0.9798], ["O", 0.8551, 0.7363, 0.9243], ["O", 0.7905, 0.5788, 0.6551], ["Tm", 0.9107, 0.4233, 0.6465], ["O", 0.4749, 0.363, 0.5538], ["O", 0.1038, 0.4714, 0.6896], ["O", 0.6107, 0.8318, 0.6339], ["O", 0.9686, 0.2752, 0.7444], ["Tm", 0.6123, 0.4483, 0.6546], ["O", 0.3603, 0.3461, 0.2881], ["O", 0.1266, 0.7228, 0.2399], ["O", 0.3806, 0.8373, 0.7722], ["O", 0.4352, 0.3539, 0.045], ["Y", 0.3087, 0.3829, 0.6819], ["O", 0.3566, 0.0795, 0.3765], ["O", 0.0727, 0.7019, 0.4857], ["Y", 0.5491, 0.284, 0.1878], ["O", 0.6479, 0.979, 0.1379], ["O", 0.3254, 0.5784, 0.7555], ["O", 0.882, 0.898, 0.6793], ["O", 0.746, 0.3426, 0.5718], ["O", 0.2831, 0.0578, 0.9043]]}, "structure_after_r2scan": {"lattice_angstrom": [[11.217, 0.163, 0.08], [0.163, 11.397, -0.429], [0.08, -0.429, 11.354]], "sites_fractional": [["O", 0.9781, 0.286, 0.9897], ["Tm", 0.9731, 0.0938, 0.688], ["Tm", 0.1313, 0.1516, 0.9568], ["O", 0.9271, 0.9687, 0.1969], ["Tm", 0.2525, 0.0784, 0.4896], ["O", 0.3745, 0.5919, 0.0277], ["Y", 0.7131, 0.6672, 0.5284], ["Tm", 0.1321, 0.8843, 0.1657], ["O", 0.1199, 0.9567, 0.3675], ["Y", 0.975, 0.6065, 0.3267], ["Tm", 0.7448, 0.9515, 0.5583], ["O", 0.1318, 0.545, 0.9868], ["O", 0.456, 0.3593, 0.7791], ["O", 0.0682, 0.8007, 0.0031], ["O", 0.9003, 0.5123, 0.9055], ["Tm", 0.9649, 0.6543, 0.0333], ["O", 0.2153, 0.2924, 0.8297], ["O", 0.1941, 0.0478, 0.0983], ["Tm", 0.0076, 0.875, 0.5067], ["O", 0.8278, 0.0485, 0.9047], ["O", 0.122, 0.7768, 0.7747], ["Tm", 0.4464, 0.6985, 0.6816], ["O", 0.0682, 0.0235, 0.8301], ["O", 0.3104, 0.8205, 0.0565], ["O", 0.6398, 0.9855, 0.4093], ["O", 0.4439, 0.1026, 0.1339], ["O", 0.6513, 0.0971, 0.6579], ["O", 0.2932, 0.7678, 0.5823], ["O", 0.36, 0.6, 0.2824], ["Tm", 0.705, 0.5812, 0.2039], ["Tm", 0.2344, 0.6898, 0.927], ["Tm", 0.2754, 0.4645, 0.1373], ["O", 0.3665, 0.0316, 0.6257], ["O", 0.1998, 0.2892, 0.0894], ["O", 0.529, 0.0938, 0.8752], ["O", 0.9554, 0.3941, 0.4358], ["Tm", 0.5047, 0.4896, 0.9258], ["O", 0.1178, 0.2158, 0.3154], ["Tm", 0.2815, 0.179, 0.2184], ["Y", 0.3909, 0.9737, 0.9916], ["O", 0.901, 0.0562, 0.5019], ["O", 0.8621, 0.6937, 0.1924], ["O", 0.2084, 0.2535, 0.547], ["Tm", 0.749, 0.608, 0.8468], ["Tm", 0.9784, 0.0945, 0.3376], ["O", 0.3643, 0.8571, 0.2925], ["Y", 0.5719, 0.1817, 0.4845], ["Tm", 0.5106, 0.9778, 0.7176], ["Tm", 0.9524, 0.8779, 0.8568], ["O", 0.6002, 0.4429, 0.2718], ["Tm", 0.1607, 0.6366, 0.6399], ["Tm", 0.2295, 0.932, 0.7353], ["O", 0.1148, 0.4701, 0.2618], ["Tm", 0.5094, 0.9845, 0.2761], ["O", 0.6935, 0.2354, 0.0359], ["O", 0.6412, 0.2163, 0.3182], ["Tm", 0.0173, 0.3277, 0.1758], ["Y", 0.7706, 0.86, 0.26], ["O", 0.6946, 0.3661, 0.8242], ["O", 0.6687, 0.5376, 0.016], ["O", 0.5656, 0.5948, 0.788], ["O", 0.2691, 0.506, 0.5073], ["Tm", 0.771, 0.3582, 0.3495], ["Tm", 0.4298, 0.7192, 0.1675], ["O", 0.8791, 0.2142, 0.2348], ["O", 0.7829, 0.5607, 0.3804], ["Tm", 0.4416, 0.4729, 0.4026], ["O", 0.8325, 0.8082, 0.4421], ["Tm", 0.1456, 0.3775, 0.4269], ["Tm", 0.7991, 0.0864, 0.0963], ["Y", 0.2509, 0.7356, 0.3878], ["Tm", 0.0593, 0.4047, 0.8547], ["Tm", 0.3871, 0.2364, 0.8901], ["Tm", 0.6955, 0.1708, 0.84], ["O", 0.5417, 0.5808, 0.5413], ["O", 0.1221, 0.0004, 0.6019], ["O", 0.8613, 0.4488, 0.17], ["O", 0.6073, 0.7481, 0.2288], ["Tm", 0.8016, 0.3829, 0.9927], ["O", 0.8416, 0.7479, 0.9219], ["O", 0.7823, 0.5556, 0.6606], ["Tm", 0.8961, 0.4013, 0.6168], ["O", 0.4689, 0.3462, 0.5412], ["O", 0.0787, 0.4695, 0.6769], ["O", 0.6134, 0.8262, 0.6311], ["O", 0.9403, 0.2742, 0.7374], ["Tm", 0.6018, 0.4298, 0.6601], ["O", 0.358, 0.349, 0.2723], ["O", 0.1144, 0.7198, 0.2452], ["O", 0.4037, 0.8528, 0.8106], ["O", 0.4328, 0.3566, 0.0319], ["Y", 0.2974, 0.3836, 0.6644], ["O", 0.4014, 0.1156, 0.3762], ["O", 0.0685, 0.6929, 0.4841], ["Y", 0.5435, 0.2766, 0.1696], ["O", 0.6673, 0.978, 0.1542], ["O", 0.3074, 0.5889, 0.7588], ["O", 0.8995, 0.9097, 0.6746], ["O", 0.7257, 0.3312, 0.5352], ["O", 0.2914, 0.07, 0.8757]]}, "run_times": ["r²SCAN and HSE06 on the channel's crystal in our DFT code (4 atoms): 11 s on 16 vCPUs (Intel Xeon).", "melt, quench and vibrations of the glass with PET-MAD, 6 runs (100 atoms): 1,908 to 2,593 s each on 4 vCPUs (AMD EPYC).", "r²SCAN relaxation of the glass in our DFT code, 6 runs (100 atoms): 196 to 420 s each on 16 vCPUs (AMD EPYC).", "levels of the glass in our DFT code, once with HSE06 and twice with dielectric-dependent PBE0, 6 runs (100 atoms): 284 to 430 s each on 16 vCPUs (AMD EPYC, Intel Xeon).", "melt and quench of the insulator on the channel with PET-MAD, 10 runs (277 atoms): 688 to 2,051 s each on 16 vCPUs (AMD EPYC, Intel Xeon).", "r²SCAN relaxation of the stack in our DFT code, 10 runs (367 atoms): 406 to 1,724 s each on 16 vCPUs (AMD EPYC, Intel Xeon)."]}